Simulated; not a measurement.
{"formula": "MgNi10P3", "space_group": "Fm-3m", "property": "plasma frequency and Fermi velocity", "method": {"name": "r²SCAN", "program": "The DFT code and BoltzTraP2 26.3.1", "known_error": "In our tests on 28 metals, its plasma frequencies missed the measured ones by 13% in the median and were mostly too high, most of all in the magnets Fe and FeSn, at 1.7 and 2.6 times the measured."}, "notes": ["BoltzTraP2 interpolated the bands from 165 irreducible k-points. The sums over the Fermi surface are at 300 K, without spin–orbit coupling. The plasma frequency is Drude's, unscreened. All electrons are taken to have one mean free path λ, which isn't calculated. Correlations that make electrons heavier are left out."], "values": {"plasma_frequency_eV": 2.35, "rms_fermi_velocity_1e5_m_per_s": 2.08, "resistivity_times_mean_free_path_1e-16_ohm_m2": 20.6}, "structure": {"cell": {"a": 10.959}, "sites": [["Mg", "8c", 0.25, 0.25, 0.25], ["Ni", "32f", 0.3843, 0.3843, 0.3843], ["Ni", "48h", 0, 0.1747, 0.1747], ["P", "24e", 0.2625, 0, 0]], "relaxed_in": "r²SCAN", "starting_structure": "a calculated one from the Alexandria database"}, "ground_state": {"method": "r²SCAN", "program": "dft", "energy_above_hull_meV_per_atom": 39, "magnetic_order": "none"}, "notes_on_the_results": {"notes": ["On their own k-mesh, these sums have 0.57 states per eV and atom at the Fermi level."]}, "run_times": {"this_property": ["r²SCAN single point with band energies, 7 runs (28 atoms, 5×5×5 k-mesh): from 8 s (bands at 16 k-points) to 1.8 min (bands at 320 k-points) on 16 vCPUs, summing to 4.9 min.", "BoltzTraP2, band interpolation and Boltzmann transport, 4 runs (28 atoms, 10 bands): from 4 s (35 irreducible k-points) to 5 s (72 irreducible k-points) on 4 vCPUs (AMD EPYC), summing to 18 s.", "Together these used 80 vCPU-minutes."]}}